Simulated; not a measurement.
{"step": "Co(CO)3(NO)* → Co(CO)2(NO)* + CO*", "face": "CoSi₂(111)", "about": "Part of a network of reactions for the thermal atomic layer deposition of CoSi2 on itself. The slab was cut from the crystal at rev-vdW-DF2's lattice (a = 5.349 Å), and is 10.7 Å thick, with its lowest 50% of atoms held and Si outermost. In rev-vdW-DF2 it had the lowest surface energy of 18 endings of 9 low-index faces that aren't polar, each in its smallest cell, at chemical potentials midway between those of the film's equilibria with its two neighbouring solids. In rev-vdW-DF2's tests of this slab with Cl, CO and an adatom, a finer k-mesh than the energies' moved an energy of adsorption by up to 0.02 eV (1.6%), a wider cell (where the site was the same) by 0.01 eV (1.2%), and more held layers by 0.09 eV (7.5%), where the percentages are of those energies' mean size.", "method": "Plane-wave PAW DFT in our DFT code. rev-vdW-DF2 made the structures and vibrations, from starts that learned potentials proposed, and r²SCAN+rVV10, optB88-vdW and RPBE are single points on those structures. optB88-vdW is close kin to rev-vdW-DF2, so their agreement shows little, and RPBE has no dispersion, so it binds large fragments too weakly. A star marks what is adsorbed. Each fragment is alone in its cell on a clean face, where a film that grows is crowded and rough. Energies are electronic, with no zero-point energy unless they say so. The slab is Co36Si72, with its lowest 54 atoms held, in a cell of 1.12 nm² by 30 Å, with a dipole correction. Its k-mesh is 2×2 shifted for structures and 3×3 shifted for energies, which are extrapolated from a Gaussian smearing of 0.2 eV. Each energy had a search for lower electronic states. rev-vdW-DF2's also tested for a magnet, and the other methods have spin only where it found one. Wavenumbers are with the slab held still, so by the reduced mass the stretch of a bond to one of its atoms is too low, by up to about half where that atom is much the lighter. Reactants and products are each at their lowest found, and apart, from runs that aren't among those timed here. For a metal complex that any cycle doses, a whole silane, H2, O2, O3 and N2O, that is only among the forms in which it lands from the gas. Free molecules and solids were relaxed in rev-vdW-DF2 too, in cells and meshes of their own, and each method has one cutoff for them and the slab. Atoms count as bonded within 1.22 times the sum of their covalent radii plus 0.1 Å, and hollows of different stacking aren't told apart.", "search": "The learned potential PET-MAD began 18 scans and 40 guesses with the bonds half made, and refined the lowest, which it also tried at 24 other places. Another learned potential climbed from 32 copies of the lowest tops. DFT tried 4 of the lowest paths, and a lower one may exist. Moves between sites and conformers are taken to be faster than the step. One calculator jumped between all these structures, which is the likely cause of any warning on its trajectory's energy.", "known_errors": ["Against 15 barriers of small molecules on Ru, Rh, Ir and NiAl, derived from measurements (three are those of functionals that match molecular beams, one of them RPBE), the mean absolute error was 0.41 eV (46% of the mean size) in rev-vdW-DF2, 0.50 (55%) in r²SCAN+rVV10, 0.35 (39%) in optB88-vdW and 0.16 (18%) in RPBE. On average rev-vdW-DF2 put the 7 from the gas 0.56 eV (77%) too low, the 5 splittings on the surface 0.29 eV (31%) too low and the 3 recombinations 0.28 eV (22%) too high. In rev-vdW-DF2, 29 differences between them of over 0.2 eV (0.87 on average) were 58% off, and 86% had the right sign. So rev-vdW-DF2 missed our pass mark (0.2 eV and 25%, with differences under 50% off and 85% right in sign). RPBE met it. Trends between faces are barely tested. No measured case had a halogen, a precursor or a large ligand, or was on Mo or a silicide.", "In all 26 whole reactions that were checked against tabulated enthalpies (of metal halides, carbonyls and RuO₄), all four methods put the way from the gaseous precursor to the film too far uphill, by a mean 1.6 to 1.9 eV a molecule (47% to 57% of the mean size). Their spread doesn't show this error, and how it's shared among the steps is unknown.", "A random 162 steps were searched again on PET-MAD alone, about three times as hard and from another seed. In rev-vdW-DF2 its top was over 0.1 eV lower (about 14% of a typical barrier) in 24, and that much higher in 11. Only 10 of the lower ones were converged saddles that lead to the products, and those were at most 0.5 eV lower.", "As a test of the program alone, VASP made r²SCAN+rVV10 single points on the same structures for 1099 steps of smaller fragments without spin. Its barriers differed from our DFT code's by a mean 0.004 eV (0.6% of their mean size), and by at most 0.03."], "outcome": "The top is a saddle that was converged on DFT's forces, with a negative curvature along its mode. DFT relaxations from its two sides gave the structures before and after it. Those could stop at 0.05 eV/Å, so either may be a shelf and no true minimum. The saddle's mode hardly changes the reacting Co–C distance, so it's mainly another motion, such as a turn, a slide or an approach to the slab.", "top_above_the_reactants_eV": {"rev-vdW-DF2": 0.59, "r²SCAN+rVV10": 0.56, "optB88-vdW": 0.63, "RPBE": 0.92, "range": "0.36 eV, 53% of their mean size (0.07 eV without RPBE)"}, "top_above_the_free_molecule_eV": {"rev-vdW-DF2": 0.2, "r²SCAN+rVV10": 0.09, "optB88-vdW": 0.11, "RPBE": 1.13, "range": "1.04 eV, 272% of their mean size (0.11 eV without RPBE)", "signs": "agree"}, "rates": {"about": "By transition-state theory, at kT/h over the highest in free energy of the top and the two sides, with no tunnelling, diffusion or count of equivalent paths. Where two fragments meet, a constant is per site, and is to be multiplied by both coverages. The adsorbate's atoms vibrate harmonically on a rigid slab, with imaginary modes and those under 50 cm⁻¹ raised to that, which understates the entropy of what is loosely bound.", "°C": [200, 300, 400], "forward": {"rev-vdW-DF2_zero_point_change_to_the_top_eV": -0.04, "rev-vdW-DF2_prefactor_over_the_top_at_300_°C_per_s": "9.1e+11", "log10_rate_constant_per_s": {"rev-vdW-DF2": [6.0, 7.1, 7.8], "r²SCAN+rVV10": [6.4, 7.4, 8.1], "optB88-vdW": [5.6, 6.7, 7.5], "RPBE": [2.5, 4.2, 5.4], "range": [3.9, 3.2, 2.7], "range_without_RPBE": [0.8, 0.7, 0.6]}}, "from_the_gas": {"about": "Of an ideal gas that is trapped at every collision, and then either leaves or takes this step, on 15 sites a nm².", "collisions_per_site_and_s_at_10_Pa": [6100.0, 5600.0, 5100.0], "log10_chance_per_collision": {"rev-vdW-DF2": [-7.1, -6.6, -6.2], "r²SCAN+rVV10": [-6.0, -5.7, -5.4], "optB88-vdW": [-6.2, -5.9, -5.6], "RPBE": [-17.1, -14.8, -13.2], "range": [11.1, 9.1, 7.8], "range_without_RPBE": [1.1, 0.9, 0.8]}}}, "in_rev-vdW-DF2": {"apart": {"Co(CO)3(NO)*": "no bond to the slab", "CO*": "C to 1 Co"}, "along_the_path": {"before": {"eV_against_the_top_on_the_structures_mesh": -0.59, "parting_Co1–C2_Å": 1.8, "bonded": "no bond to the slab"}, "top": {"eV_against_the_top_on_the_structures_mesh": 0.0, "parting_Co1–C2_Å": 1.9, "bonded": "C to 1 Si"}, "after": {"eV_against_the_top_on_the_structures_mesh": -2.04, "parting_Co1–C2_Å": 3.77, "bonded": "Co to 1 Co and 1 Si; C to 1 Co"}}, "at_the_top": {"bonds_to_the_slab_Å": {"C2–Si(s)": [2.16]}, "own_bonds_Å": {"Co1–C2": 1.9, "C2–O3": 1.17, "Co1–C4": 1.78, "C4–O5": 1.15, "Co1–C6": 1.83, "C6–O7": 1.15, "Co1–N8": 1.66, "N8–O9": 1.16}, "bader_charge_e": -0.32, "bader_charges_e": {"Co1": 0.74, "C2": 0.61, "O3": -1.09, "C4": 0.97, "O5": -1.09, "C6": 0.91, "O7": -1.11, "N8": 0.11, "O9": -0.37}, "work_function_eV": {"clean": 5.15, "with_it": 4.99}, "largest_move_of_a_slab_atom_Å": 0.07, "wavenumbers_cm-1": "54i 27 33 34 39 57 63 76 92 108 178 267 301 316 340 425 433 448 496 503 551 577 607 1805 1816 1983 2042", "structure_Å": "Co1 0.00 0.00 2.87; C2 1.22 -1.26 2.13; O3 2.09 -1.96 2.50; C4 -0.24 -1.06 4.28; O5 -0.36 -1.70 5.22; C6 -1.78 0.37 2.66; O7 -2.87 0.71 2.83; N8 0.97 1.33 3.02; O9 1.74 2.20 3.11; Si(s) 0.72 -0.90 0.06"}}, "notes": ["Co(CO)2(NO)* has no energy, as it relaxed to Co(CO)(NO)* + CO*.", "Co(CO)3(NO)* is taken as it lands from the gas, with no full bond from its Co to the slab. A form with one may be much lower, and may be the one in which it lands on another face.", "In RPBE the reactant lies above the free molecule at this structure, so that method's rates here mean little."], "run_times": ["a search for a fragment's poses with the learned potential PET-MAD (117 atoms): 1,436 s on 16 vCPUs (AMD EPYC).", "a search for a step's saddles with the learned potential PET-MAD (117 atoms): 4,466 s on 16 vCPUs (AMD EPYC).", "rev-vdW-DF2 search for a saddle and its ends in our DFT code, with the learned potential PET-MAD choosing the steps, 2 runs (117 atoms): 1,781 to 3,593 s each on 16 vCPUs (AMD EPYC).", "rev-vdW-DF2 relaxation of a slab in our DFT code (108 atoms): 32 s on 16 vCPUs (AMD EPYC).", "rev-vdW-DF2 single point on a slab in our DFT code, with a search for lower electronic states, 3 runs (108 to 117 atoms): 27 to 418 s each on 16 vCPUs (AMD EPYC).", "r²SCAN+rVV10 single point on a slab in our DFT code, with a search for lower electronic states, 2 runs (108 to 117 atoms): 159 to 289 s each on 16 vCPUs (AMD EPYC).", "optB88-vdW single point on a slab in our DFT code, with a search for lower electronic states, 2 runs (108 to 117 atoms): 43 to 99 s each on 16 vCPUs (AMD EPYC).", "RPBE single point on a slab in our DFT code, with a search for lower electronic states, 2 runs (108 to 117 atoms): 38 to 62 s each on 16 vCPUs (AMD EPYC).", "searches for saddles and their ends with a learned potential, and not DFT (117 atoms): 40 s on one shared H100.", "rev-vdW-DF2 force constants of an adsorbate by finite differences in our DFT code, 2 runs (117 atoms): 602 to 613 s each on 16 vCPUs (AMD EPYC)."]}